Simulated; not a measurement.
{"subject": "A step of wet etching: the Si–Si bond of SiH(GeH₃)₂–SiH₃, attacked in water by OH⁻, with 3 further water molecules", "context": "The cluster is a free molecule that stands for one site of SiGe, with no lattice to hold it. The etchant is met in TMAH, KOH and ammonia baths. Clusters and etchants are crossed systematically, so this needn't be a workable etch, and one step's rate isn't a film's etch rate.", "cluster_smiles": "[GeH3][SiH:1]([GeH3])[SiH3:2]", "etchant_smiles": "[OH-:3]", "numbered_atoms": "1 is the centre, 2 leaves it, and 3 or an atom like it attacks. Protons on N, O, S and halogens are free to move, so the names are of the starting forms.", "total_charge": -1, "method": {"search": "A learned potential (OrbMol-v2), with a correction for the solvent that we fitted to DFT, searched at random for the complexes, intermediates and saddles, with protons passing directly or by way of the other molecules. It kept only paths on which the named etchant breaks the named bond, though a water may bind the centre too, and which leave the cluster's other bonds whole. So an attack by another of the molecules, on another bond or on a capping group may be faster. Most of that search ran on a quicker network that we taught to copy the potential, which then refined the lowest. All structures are closed shells, so no path by way of radicals, or of the solid's own electrons and holes, was searched.", "structures_and_vibrations": "B3LYP-D4 in PySCF, in a C-PCM continuum of water with SMD's radii (but at least 2 Å for metals), then converged the lowest candidates, followed each saddle downhill to both its ends by relaxations in short steps, and gave the vibrations, by differences of its forces. Its basis is def2-SVP on H to F, and def2-TZVP on heavier atoms without the main groups' f functions, with diffuse functions on N, chalcogens and halogens. Every structure, vibration and energy here is from DFT or beyond. ", "energies": "Final energies are single points by PySCF, in the def2-TZVPD basis with density fitting, in SMD's continuum of water at 25 °C, with SMD18's radii for Br and I and at least 2 Å for each metal. Elements past Kr have def2's scalar-relativistic core potentials, and there is no other relativity, no spin–orbit coupling and no counterpoise correction. The second continuum is C-PCM, with 1.2 times the van der Waals radii (1.32 Å for H, and at least 2.4 Å for metals) and no surface tensions. The values in a vacuum are on the same structures. There most ions with two or more negative charges don't bind their last electrons, which only the basis holds in. CCSD(T) is a composite estimate of its basis limit in a vacuum, with ωB97M-V's solvation energy added: Hartree–Fock in quadruple zeta, MP2's correlation extrapolated from triple and quadruple zeta (both by PySCF), and Psi4's DLPNO-CCSD(T) less its local MP2 in triple zeta, with its normal cut-offs, but for a tight one on pairs and looser ones on triples. The bases are jun-cc-pV(n+d)Z for H, B to F and Al to Cl, cc-pwCVnZ for the d block, and aug-cc-pwCVnZ less its highest diffuse shell for the heavier p block, with core potentials from Cu on. The d block's outer cores and the heavier p block's d shells are correlated, and other cores are frozen. On 14 small reactions of ours, the local approximation was 0.014 eV (0.6% of their mean size) from canonical CCSD(T) on average, and at most 0.04 eV (3%), and bound every complex a little too weakly.", "charges_and_bond_orders": "Charges, Wiberg's bond orders (both in intrinsic atomic orbitals) and frontier levels are ωB97M-V's in SMD. Atoms are numbered by their lines in that point's own structure, and angles are in degrees.", "free_energies": "A free energy adds to each method's energy the zero-point and thermal terms of a rigid rotor and harmonic oscillator, with Grimme's free-rotor entropy for soft modes, at 1 mol/L. Each state is the lowest arrangement that was found for it, with no symmetry number or entropy of conformers, so values are for one bond. Changes of conformer and of hydrogen bonds, the moves of protons away from an intermediate's centre or within the reactants' and products' complexes, and a metal's uptake of water are all taken to be fast.", "barriers_and_rates": "The barrier is the largest rise in free energy along the path, from the separate reactants, their complex, or any intermediate that is reached before that rise's top. B3LYP-D4, with estimated thermal terms, judges which minima off the path are so reached. But where such a minimum seemed deep enough to raise the barrier, and its way in lay within about 30 kJ/mol of that top, ωB97M-V at 25 °C settles it for all methods. Every method's barrier is along the path that is lowest by ωB97M-V, which needn't be its own lowest. Rates are Eyring's, with no tunnelling or recrossing. The continuum is that of pure water at 25 °C at every temperature, which is a rough stand-in for a hot or concentrated bath, and its own entropy is counted in the energy. Bringing molecules together costs a gas's entropy here, so a barrier from the separate reactants probably grows too fast with temperature, by roughly 15 kJ/mol in 100 K, and these rates give no reliable activation energy."}, "known_errors": "These calculations missed their check against measurements, in every method. On 31 measured rates of molecules in water, ωB97M-V's barriers are 13 kJ/mol (17%) off on average, which is over a hundredfold in rate. It orders 49 of 53 clearly different pairs of molecules' rates rightly, but its differences are about as far off as the measured ones are large. Against 19 etch rates of Si, Ge and their compounds, each taken as one site's barrier, it's 27 kJ/mol (30%) off, and orders only 16 of 21 clear pairs rightly, so it doesn't predict selectivities. Its 22 activation energies are 30 kJ/mol (51%) too low on average. No molecule tested an oxidation, fluoride's attack on Si, or any bond of Si or Ge but Si–O, and nothing tested HfO₂, ZrO₂, a low-k film or any III–V compound but AlN. For Si–Si and Si–H bonds, ωB97M-V's barriers are 4 kJ/mol (5%) off on average against five etch rates of silicon, in baths with no oxidant. Water's own path also runs in such a bath, so a barrier above water's doesn't mean that this etchant slows the step. In our own tests, three new searches in place of the one, with an earlier and less thorough way of following them up, moved 102 barriers by 4 kJ/mol (6%) on average, 13 of them by over 10, and by at most 26. Converging and vibrating the structures again in a triple-zeta basis on every atom moved 21 smaller cases' barriers by 1.2 kJ/mol (1.4%) on average, and by at most 4. The forces leave out the grid's response. Adding it, on a finer grid, moved 34 structures' free energies by 0.3 kJ/mol on average (0.4% of a typical barrier), and by at most 3.", "separate_reactants": {"about": "The zero of every level is the cluster alone at 1 mol/L, and the etchant together with its waters at 1 mol/L, each in the continuum.", "cluster": {"centre": "Si2", "centre's_charge": 0.09, "centre's_neighbours": [{"atoms": "Si2–Si1", "group": "SiH₃, which leaves", "length_ang": 2.343, "bond_order": 1.0, "charge": 0.41}, {"atoms": "Si2–Ge3", "group": "GeH₃", "length_ang": 2.392, "bond_order": 0.99, "charge": 0.25, "angle_from_the_leaving_atom": 110}, {"atoms": "Si2–Ge4", "group": "GeH₃", "length_ang": 2.392, "bond_order": 0.99, "charge": 0.25, "angle_from_the_leaving_atom": 110}, {"atoms": "Si2–H8", "group": "H", "length_ang": 1.49, "bond_order": 0.96, "charge": -0.1, "angle_from_the_leaving_atom": 109}], "highest_filled_eV": -9.526, "lowest_empty_eV": 1.182}, "etchant_with_its_waters": {"molecules": "OH⁻ + 3 H₂O", "highest_filled_eV": -9.85}}, "mechanism": "associative: the centre takes a new group, and the bond breaks afterwards", "lowest_path_found": [{"point": "the reactants' complex", "molecules": "Ge₂Si₂H₁₀ + OH⁻ + 3 H₂O", "free_energy_at_25_C_kJ_per_mol": {"ωB97M-V": 30.9, "PBE0-D3(BJ)": 31.2, "r²SCAN-D4": 30.6, "LC-ωPBE-D3(BJ)": 31.7, "ωB97M-V in C-PCM": 42.1}, "energy_without_thermal_terms_by_ωB97M-V_kJ_per_mol": -22.9, "centre": "Si2", "centre's_charge": 0.09, "centre's_neighbours": [{"atoms": "Si2–Si4", "group": "SiH₃, which leaves", "length_ang": 2.343, "bond_order": 1.0, "charge": 0.41}, {"atoms": "Si2–Ge1", "group": "GeH₃", "length_ang": 2.391, "bond_order": 0.99, "charge": 0.24, "angle_from_the_leaving_atom": 109}, {"atoms": "Si2–Ge3", "group": "GeH₃", "length_ang": 2.391, "bond_order": 0.99, "charge": 0.24, "angle_from_the_leaving_atom": 109}, {"atoms": "Si2–H12", "group": "H", "length_ang": 1.486, "bond_order": 0.96, "charge": -0.1, "angle_from_the_leaving_atom": 109}], "imaginary_modes_counted_as_real_per_cm": ["39i"]}, {"point": "saddle 1", "what": "Between the two ends of its descents, Si2–O5 forms.", "unstable_mode_per_cm": "112i", "that_mode_mostly_changes": ["Si2–O5"], "free_energy_at_25_C_kJ_per_mol": {"ωB97M-V": 52.5, "PBE0-D3(BJ)": 57.1, "r²SCAN-D4": 52.8, "LC-ωPBE-D3(BJ)": 61.0, "ωB97M-V in C-PCM": 43.7}, "energy_without_thermal_terms_by_ωB97M-V_kJ_per_mol": -15.4, "centre": "Si2", "centre's_charge": 0.24, "centre's_neighbours": [{"atoms": "Si2–Si4", "group": "SiH₃, which leaves", "length_ang": 2.333, "bond_order": 0.99, "charge": 0.4}, {"atoms": "Si2–Ge1", "group": "GeH₃", "length_ang": 2.385, "bond_order": 0.98, "charge": 0.23, "angle_from_the_leaving_atom": 116}, {"atoms": "Si2–Ge3", "group": "GeH₃", "length_ang": 2.447, "bond_order": 0.88, "charge": 0.11, "angle_from_the_leaving_atom": 102}, {"atoms": "Si2–O5", "group": "OH", "length_ang": 2.394, "bond_order": 0.14, "charge": -0.91, "hydrogen_bonds_accepted": 2, "angle_from_the_leaving_atom": 79}, {"atoms": "Si2–H12", "group": "H", "length_ang": 1.482, "bond_order": 0.94, "charge": -0.12, "angle_from_the_leaving_atom": 118}]}, {"point": "intermediate 1", "what": "an adduct", "molecules": "Ge₂Si₂H₁₁O⁻ + 3 H₂O", "free_energy_at_25_C_kJ_per_mol": {"ωB97M-V": 25.9, "PBE0-D3(BJ)": 32.9, "r²SCAN-D4": 30.8, "LC-ωPBE-D3(BJ)": 45.2, "ωB97M-V in C-PCM": 14.3}, "energy_without_thermal_terms_by_ωB97M-V_kJ_per_mol": -37.7, "centre": "Si2", "centre's_charge": 0.55, "centre's_neighbours": [{"atoms": "Si2–Si4", "group": "SiH₃, which leaves", "length_ang": 2.331, "bond_order": 0.98, "charge": 0.35}, {"atoms": "Si2–Ge1", "group": "GeH₃", "length_ang": 2.386, "bond_order": 0.96, "charge": 0.18, "angle_from_the_leaving_atom": 116}, {"atoms": "Si2–Ge3", "group": "GeH₃", "length_ang": 2.881, "bond_order": 0.43, "charge": -0.19, "angle_from_the_leaving_atom": 81}, {"atoms": "Si2–O5", "group": "OH", "length_ang": 1.782, "bond_order": 0.51, "charge": -0.87, "hydrogen_bonds_accepted": 2, "angle_from_the_leaving_atom": 103}, {"atoms": "Si2–H12", "group": "H", "length_ang": 1.483, "bond_order": 0.91, "charge": -0.14, "angle_from_the_leaving_atom": 119}]}, {"point": "saddle 2", "what": "Between the two ends of its descents, Si2–Si4 breaks.", "unstable_mode_per_cm": "117i", "that_mode_mostly_changes": ["Si2–Si4"], "free_energy_at_25_C_kJ_per_mol": {"ωB97M-V": 62.5, "PBE0-D3(BJ)": 68.6, "r²SCAN-D4": 67.6, "LC-ωPBE-D3(BJ)": 82.6, "ωB97M-V in C-PCM": 50.8}, "energy_without_thermal_terms_by_ωB97M-V_kJ_per_mol": 0.0, "centre": "Si2", "centre's_charge": 0.63, "centre's_neighbours": [{"atoms": "Si2–Si4", "group": "SiH₃, which leaves", "length_ang": 3.001, "bond_order": 0.33, "charge": -0.16}, {"atoms": "Si2–Ge1", "group": "GeH₃", "length_ang": 2.389, "bond_order": 0.95, "charge": 0.19, "angle_from_the_leaving_atom": 83}, {"atoms": "Si2–Ge3", "group": "GeH₃", "length_ang": 2.387, "bond_order": 0.95, "charge": 0.18, "angle_from_the_leaving_atom": 81}, {"atoms": "Si2–O8", "group": "OH", "length_ang": 1.711, "bond_order": 0.66, "charge": -0.84, "hydrogen_bonds_accepted": 2, "angle_from_the_leaving_atom": 82}, {"atoms": "Si2–H12", "group": "H", "length_ang": 1.516, "bond_order": 0.8, "charge": -0.21, "angle_from_the_leaving_atom": 173}], "other_imaginary_modes_counted_as_real_per_cm": ["26i"]}, {"point": "intermediate 2", "what": "an intermediate with the bond broken and a new group on the centre", "molecules": "Ge₂SiH₈O + SiH₃⁻ + 3 H₂O", "free_energy_at_25_C_kJ_per_mol": {"ωB97M-V": 42.5, "PBE0-D3(BJ)": 52.8, "r²SCAN-D4": 47.1, "LC-ωPBE-D3(BJ)": 64.6, "ωB97M-V in C-PCM": 37.0}, "energy_without_thermal_terms_by_ωB97M-V_kJ_per_mol": -14.6, "centre": "Si2", "centre's_charge": 0.73, "centre's_neighbours": [{"atoms": "Si2–Si4", "group": "SiH₃, which leaves", "length_ang": 4.072, "bond_order": 0, "charge": -0.23}, {"atoms": "Si2–Ge1", "group": "GeH₃", "length_ang": 2.395, "bond_order": 0.96, "charge": 0.18, "angle_from_the_leaving_atom": 73}, {"atoms": "Si2–Ge3", "group": "GeH₃", "length_ang": 2.389, "bond_order": 0.97, "charge": 0.2, "angle_from_the_leaving_atom": 150}, {"atoms": "Si2–O8", "group": "OH", "length_ang": 1.669, "bond_order": 0.75, "charge": -0.88, "hydrogen_bonds_accepted": 2, "angle_from_the_leaving_atom": 47}, {"atoms": "Si2–H12", "group": "H", "length_ang": 1.492, "bond_order": 0.9, "charge": -0.16, "angle_from_the_leaving_atom": 97}], "imaginary_modes_counted_as_real_per_cm": ["16i"]}, {"point": "saddle 3", "what": "Between the two ends of its descents, H24 moves from O8 to Si4.", "unstable_mode_per_cm": "792i", "that_mode_mostly_changes": ["Si4–H24", "O8–H24"], "free_energy_at_25_C_kJ_per_mol": {"ωB97M-V": 41.3, "PBE0-D3(BJ)": 48.4, "r²SCAN-D4": 38.3, "LC-ωPBE-D3(BJ)": 60.8, "ωB97M-V in C-PCM": 35.0}, "energy_without_thermal_terms_by_ωB97M-V_kJ_per_mol": -8.1, "note": "By ωB97M-V, with the thermal terms, it lies under a neighbouring minimum, and so is no barrier from that side.", "centre": "Si2", "centre's_charge": 0.74, "centre's_neighbours": [{"atoms": "Si2–Si4", "group": "SiH₃, which leaves", "length_ang": 4.045, "bond_order": 0, "charge": -0.09}, {"atoms": "Si2–Ge1", "group": "GeH₃", "length_ang": 2.398, "bond_order": 0.95, "charge": 0.17, "angle_from_the_leaving_atom": 73}, {"atoms": "Si2–Ge3", "group": "GeH₃", "length_ang": 2.392, "bond_order": 0.96, "charge": 0.19, "angle_from_the_leaving_atom": 146}, {"atoms": "Si2–O8", "group": "OH", "length_ang": 1.654, "bond_order": 0.79, "charge": -0.92, "hydrogen_bonds_accepted": 2, "angle_from_the_leaving_atom": 44}, {"atoms": "Si2–H12", "group": "H", "length_ang": 1.494, "bond_order": 0.89, "charge": -0.17, "angle_from_the_leaving_atom": 103}], "other_changing_bonds": [{"atoms": "Si4–H24", "length_ang": 1.926, "bond_order": 0.45}, {"atoms": "O8–H24", "length_ang": 1.156, "bond_order": 0.47}]}, {"point": "the products' complex", "molecules": "Ge₂SiH₇O⁻ + SiH₄ + 3 H₂O", "free_energy_at_25_C_kJ_per_mol": {"ωB97M-V": -57.6, "PBE0-D3(BJ)": -34.7, "r²SCAN-D4": -50.4, "LC-ωPBE-D3(BJ)": -40.4, "ωB97M-V in C-PCM": -57.4}, "energy_without_thermal_terms_by_ωB97M-V_kJ_per_mol": -120.5, "centre": "Si2", "centre's_charge": 0.82, "centre's_neighbours": [{"atoms": "Si2–Si4", "group": "SiH₄, which leaves", "length_ang": 4.544, "bond_order": 0, "charge": 0.56}, {"atoms": "Si2–Ge1", "group": "GeH₃", "length_ang": 2.417, "bond_order": 0.9, "charge": 0.13}, {"atoms": "Si2–Ge3", "group": "GeH₃", "length_ang": 2.406, "bond_order": 0.91, "charge": 0.13}, {"atoms": "Si2–O5", "group": "O", "length_ang": 1.608, "bond_order": 0.94, "charge": -1.07, "hydrogen_bonds_accepted": 2}, {"atoms": "Si2–H12", "group": "H", "length_ang": 1.501, "bond_order": 0.87, "charge": -0.19}]}], "barrier": {"at_25_C_kJ_per_mol": {"ωB97M-V": 62.5, "PBE0-D3(BJ)": 68.6, "r²SCAN-D4": 67.6, "LC-ωPBE-D3(BJ)": 82.6, "ωB97M-V in C-PCM": 50.8}, "range_over_the_methods_kJ_per_mol": 31.8, "that_range_as_percent_of_ωB97M-V's_barrier": 51, "by_ωB97M-V_it_runs": "from the separate reactants to saddle 2", "its_parts_by_ωB97M-V_kJ_per_mol": {"energy_in_a_vacuum": -79.4, "the_continuum": 79.4, "zero_point_energy": 10.0, "thermal_enthalpy": 0.2, "minus_T_times_entropy": 52.2}, "the_same_rise_by_the_structures'_B3LYP-D4_kJ_per_mol": 83.1}, "rates": [{"celsius": 25, "barrier_by_ωB97M-V_kJ_per_mol": 62.5, "log10_of_the_rate_per_second_with_1_mol_per_L_of_etchant": {"ωB97M-V": 1.8, "PBE0-D3(BJ)": 0.8, "r²SCAN-D4": 1.0, "LC-ωPBE-D3(BJ)": -1.7, "ωB97M-V in C-PCM": 3.9}, "log10_of_the_dilute_rate_constant_from_the_separate_reactants_by_ωB97M-V_L_per_mol_s": 1.8}, {"celsius": 80, "barrier_by_ωB97M-V_kJ_per_mol": 72.1, "log10_of_the_rate_per_second_with_1_mol_per_L_of_etchant": {"ωB97M-V": 2.2, "PBE0-D3(BJ)": 1.3, "r²SCAN-D4": 1.5, "LC-ωPBE-D3(BJ)": -0.8, "ωB97M-V in C-PCM": 3.9}}], "net_reaction": {"about": "That bond's reaction with the neutral reagent, between separate molecules in the continuum with no explicit water, each at 1 mol/L but for water, which is pure. Against eight measured equilibria, ωB97M-V's net reactions are 28 kJ/mol (109%) too favourable for the four in which HF replaces a borate's OH, and 6 (47%) off on average for the rest.", "smiles": "O + [SiH3][SiH]([GeH3])[GeH3] >> O[SiH]([GeH3])[GeH3] + [SiH4]", "free_energy_at_25_C_kJ_per_mol": {"ωB97M-V": -63.8, "PBE0-D3(BJ)": -42.4, "r²SCAN-D4": -56.6, "LC-ωPBE-D3(BJ)": -49.0, "CCSD(T)": -57.1, "ωB97M-V in C-PCM": -68.2}, "energy_without_thermal_terms_by_ωB97M-V_kJ_per_mol": -46.5}, "starts_in_the_search": 8250, "series": ["SiH–SiH₃, with SiH₃ or GeH₃ on the centre, in which what changes is the number of GeH₃ groups on the centre", "SiH(GeH₃)₂–SiH₃ with each etchant"], "structures_ang": {"the separate cluster": ["Si -1.937 -0.608 0.933", "Si -0.317 0.484 -0.358", "Ge 1.332 1.467 1.070", "Ge 0.727 -1.076 -1.842", "H -2.601 0.336 1.872", "H -1.293 -1.685 1.732", "H -2.983 -1.226 0.074", "H -0.971 1.559 -1.157", "H 0.694 2.475 2.049", "H 2.033 0.369 1.898", "H 2.407 2.207 0.246", "H 1.813 -0.384 -2.692", "H 1.397 -2.203 -1.029", "H -0.302 -1.716 -2.797"], "the reactants' complex": ["Ge 0.156 2.407 0.577", "Si 1.214 0.264 0.527", "Ge 1.755 -0.357 -1.717", "Si 3.190 0.366 1.782", "O -2.374 0.242 -2.007", "O -2.627 0.248 2.028", "O -0.802 -3.074 -0.830", "O -2.631 -1.407 0.012", "H -1.216 2.388 -0.125", "H -0.053 2.879 2.032", "H 1.051 3.444 -0.135", "H 0.317 -0.758 1.128", "H 2.541 -1.685 -1.748", "H 0.493 -0.537 -2.588", "H 2.631 0.735 -2.367", "H 3.892 -0.946 1.789", "H 2.909 0.752 3.191", "H 4.108 1.380 1.197", "H -1.423 0.245 -2.191", "H -2.637 -0.394 1.239", "H -2.555 1.127 1.629", "H -0.445 -2.661 -1.630", "H -1.519 -2.430 -0.505", "H -3.500 -1.827 -0.062", "H -2.480 -0.400 -1.227"], "saddle 1": ["Ge 1.159 2.282 0.304", "Si 0.119 0.469 -0.844", "Ge 0.957 0.837 -3.113", "Si -2.187 0.648 -1.146", "O -0.668 -0.080 1.349", "O 0.949 -3.349 1.781", "O 1.482 -0.734 2.631", "O -1.659 -2.464 1.259", "H 2.371 1.801 1.136", "H 0.184 2.985 1.275", "H 1.691 3.363 -0.670", "H 0.678 -0.882 -0.602", "H 0.460 -0.201 -4.164", "H 2.508 0.810 -3.245", "H 0.541 2.216 -3.705", "H -2.547 1.175 -2.496", "H -2.795 1.569 -0.148", "H -2.848 -0.678 -1.013", "H -1.195 0.611 1.776", "H 1.273 -2.471 2.087", "H 0.013 -3.161 1.542", "H 0.639 -0.418 2.146", "H 2.205 -0.242 2.214", "H -1.998 -2.592 0.361", "H -1.332 -1.495 1.285"], "intermediate 1": ["Ge 1.186 2.294 0.163", "Si -0.183 0.418 -0.389", "Ge 0.772 0.943 -3.056", "Si -2.216 0.917 -1.413", "O -0.674 -0.132 1.233", "O 0.876 -3.459 2.565", "O 1.511 -0.716 2.801", "O -1.569 -2.714 1.361", "H 2.677 2.046 -0.168", "H 1.131 2.668 1.671", "H 0.754 3.553 -0.624", "H 0.496 -0.863 -0.702", "H 0.314 -0.079 -4.185", "H 2.342 0.733 -3.197", "H 0.650 2.283 -3.901", "H -2.191 2.298 -1.967", "H -3.389 0.850 -0.484", "H -2.518 -0.021 -2.529", "H -1.239 0.480 1.731", "H 1.216 -2.545 2.683", "H 0.009 -3.316 2.125", "H 0.730 -0.458 2.250", "H 2.279 -0.406 2.298", "H -1.666 -3.011 0.443", "H -1.299 -1.764 1.292"], "saddle 2": ["Ge 2.474 0.719 1.509", "Si 0.825 0.210 -0.143", "Ge 1.734 -0.495 -2.235", "Si 1.506 -2.619 0.591", "O -3.958 2.244 0.105", "O -2.151 1.390 2.115", "O -2.847 0.204 -1.363", "O -0.734 -0.304 0.342", "H 2.740 2.243 1.661", "H 2.050 0.208 2.907", "H 3.832 0.058 1.181", "H 0.312 1.591 -0.499", "H 0.728 -1.400 -2.988", "H 3.032 -1.317 -2.062", "H 2.064 0.682 -3.196", "H 1.260 -3.732 -0.413", "H 3.008 -2.746 0.733", "H 1.077 -3.337 1.861", "H -3.585 1.566 -0.512", "H -1.630 0.778 1.556", "H -2.811 1.762 1.490", "H -3.690 3.097 -0.268", "H -2.071 -0.009 -0.792", "H -0.699 -1.233 0.641", "H -2.468 0.440 -2.223"], "intermediate 2": ["Ge -2.693 1.354 0.656", "Si -0.461 0.657 1.171", "Ge -0.479 -1.438 2.319", "Si -0.260 2.775 -2.301", "O 2.091 -3.174 -0.066", "O -0.023 -2.002 -1.561", "O 2.974 -0.564 0.030", "O 0.439 0.465 -0.223", "H -2.771 2.824 0.190", "H -3.292 0.470 -0.459", "H -3.596 1.214 1.903", "H 0.166 1.680 2.056", "H -1.252 -2.508 1.520", "H -1.170 -1.280 3.692", "H 0.949 -1.970 2.567", "H -1.610 2.669 -3.000", "H 0.580 3.134 -3.521", "H -0.427 4.181 -1.740", "H 1.731 -3.342 0.819", "H 0.076 -1.112 -1.164", "H 0.657 -2.528 -1.087", "H 3.504 -0.326 -0.745", "H 2.484 -2.269 -0.002", "H 0.282 1.214 -0.946", "H 2.100 -0.124 -0.110"], "saddle 3": ["Ge -2.658 1.415 0.734", "Si -0.441 0.634 1.205", "Ge -0.564 -1.506 2.269", "Si -0.270 2.616 -2.316", "O 2.148 -3.096 -0.105", "O 0.031 -1.888 -1.586", "O 2.973 -0.471 0.044", "O 0.452 0.514 -0.182", "H -2.697 2.887 0.265", "H -3.324 0.559 -0.366", "H -3.545 1.315 1.998", "H 0.186 1.587 2.170", "H -1.343 -2.524 1.410", "H -1.287 -1.395 3.631", "H 0.838 -2.100 2.537", "H -1.631 2.455 -2.964", "H 0.588 2.805 -3.553", "H -0.375 4.055 -1.850", "H 1.770 -3.280 0.769", "H 0.124 -1.015 -1.146", "H 0.707 -2.433 -1.131", "H 3.489 -0.208 -0.733", "H 2.521 -2.183 -0.022", "H 0.224 1.304 -0.995", "H 2.084 -0.048 -0.081"], "the products' complex": ["Ge -1.406 -2.231 1.082", "Si -1.818 -0.673 -0.719", "Ge -2.449 1.403 0.321", "Si 1.595 0.940 1.810", "O -0.575 -0.511 -1.726", "O 3.075 0.497 -1.489", "O 0.623 1.812 -1.929", "O 1.620 -1.903 -1.422", "H -1.087 -1.539 2.429", "H -2.624 -3.152 1.356", "H -0.208 -3.170 0.788", "H -3.062 -1.176 -1.392", "H -1.310 1.999 1.184", "H -2.833 2.505 -0.700", "H -3.666 1.237 1.266", "H 1.634 2.262 1.140", "H 0.862 1.063 3.094", "H 2.982 0.487 2.088", "H 0.915 -0.047 0.947", "H 2.286 1.068 -1.628", "H 2.679 -0.400 -1.414", "H 0.353 2.333 -1.159", "H 0.124 0.937 -1.838", "H 0.749 -1.399 -1.528", "H 1.541 -2.341 -0.562"]}, "run_times": ["search by a learned potential (OrbMol-v2) plus a model of solvation (25 atoms): 829 s on 32 vCPUs (AMD EPYC).", "convergence of saddles, with the descents to their ends, by B3LYP-D4 in C-PCM water, in PySCF, 4 runs (25 atoms): 698 to 2,189 s each on 8 vCPUs (AMD EPYC, Intel Xeon).", "relaxation of the lowest candidates by B3LYP-D4 in C-PCM water, in PySCF, 4 runs (25 atoms): 453 to 803 s each on 8 vCPUs (AMD EPYC, Intel Xeon).", "vibrations by B3LYP-D4 in C-PCM water, in PySCF, 8 runs (14 to 25 atoms): 206 to 1,290 s each on 16 vCPUs (AMD EPYC, Intel Xeon).", "search by a learned potential (OrbMol-v2) plus a model of solvation, 3 runs (11 to 14 atoms): 19 to 298 s each on 16 vCPUs (AMD EPYC).", "relaxation of the lowest candidates by B3LYP-D4 in C-PCM water, in PySCF, 5 runs (3 to 14 atoms): 15 to 108 s each on 4 vCPUs (AMD EPYC).", "vibrations by B3LYP-D4 in C-PCM water, in PySCF, 4 runs (3 to 12 atoms): 7 to 295 s each on 4 vCPUs (AMD EPYC).", "search by a learned potential (OrbMol-v2) plus a model of solvation, 2 runs (3 to 5 atoms): 10 to 16 s each on 4 vCPUs (AMD EPYC).", "def2-TZVPD single points in PySCF, in four functionals in SMD water, and in ωB97M-V also in C-PCM and a vacuum, 12 runs (3 to 25 atoms): 18 to 916 s each on 4 vCPUs (AMD EPYC, Intel Xeon)."]}